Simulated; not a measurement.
{"formula": "SbI2Cl", "space_group": "Imm2", "property": "refractive index and optical absorption", "method": {"name": "r²SCAN+rVV10 by independent particles, moved to HSE06's gap, without excitons, local fields, phonons or spin–orbit coupling", "program": "dft", "known_error": "In our tests on 54 crystals with direct gaps over 1.2 eV, it missed the refractive index measured below the gap by 3% on average, while Abbe numbers were about a quarter too high, and absorption near the edge was often only half the measured."}, "notes": ["Local fields would lower the index and the absorption most for light polarised perpendicular to its chains.", "The onsets share the error of HSE06's gap. In our tests on 31 oxides and halides of Zn, Cd, Ga, In, Ge, Sn or Sb, HSE06's gap was nearly always narrower than the measured one, by 0.55 eV on average.", "Coordinates of k are in the reciprocal axes of the conventional cell.", "The remaining notes are on the crystal's structure and ground state.", "The gap of a halide in r²SCAN+rVV10 is typically 25 to 35% too narrow, by our tests.", "With spin–orbit coupling a gap in r²SCAN+rVV10 is usually too narrow, so it needn't be nearer the real one than the gap without."], "caution": "Some of these results are doubtful; see the notes after them.", "values": {"refractive_index_at_long_wavelengths": 2.56, "electronic_permittivity": 6.55, "refractive_index_at_589_nm": 2.92, "refractive_index_at_589_nm_by_polarisation": {"along a": 3.28, "along b": 3.02, "along c": 2.41}, "birefringence_at_long_wavelengths": 0.622, "birefringence_at_589_nm": 0.862, "abbe_number": null, "onset_of_direct_absorption_at_1_per_μm_eV": 2.55, "onset_above_band_gap_eV": 0.26, "onset_of_direct_absorption_at_10_per_μm_eV": 2.64, "direct_absorption_at_589_nm_per_μm": 0, "efficiency_of_an_ideal_solar_cell_0.5_μm_thick_by_direct_absorption_percent": 10.3}, "structure": {"cell": {"a": 4.266, "b": 12.964, "c": 5.57}, "sites": [["Sb", "2a", 0, 0, 0], ["I", "4d", 0, 0.3343, 0.4892], ["Cl", "2a", 0, 0, 0.4309]], "relaxed_in": "r²SCAN+rVV10", "starting_structure": "a calculated one from the Alexandria database"}, "ground_state": {"method": "r²SCAN+rVV10", "program": "dft", "energy_above_hull_meV_per_atom": 39, "magnetic_order": "none"}, "notes_on_the_results": {"notes": ["Every transition is moved up by 0.41 eV, which makes the least direct gap 2.52 eV, as in HSE06. The band gap in HSE06 is 2.29 eV, and without phonons nothing is absorbed between the two.", "The transition across r²SCAN+rVV10's least direct gap, at the zone-boundary point k = (0, 0.5, 0.5), is allowed: its Kane energy 2|p|²/m is 1.23 eV, as a mean over polarisations (0.00 along a, 3.3 along b and 0.42 along c).", "The polarisations' onsets lie close together: their spread, from where one reaches 1 per μm to where all do, is 0.05 eV.", "Up to 10 eV, the mean ε₂, smoothed by 0.1 eV, has peaks of 11 at 3.3 eV, 14 at 4.0 eV and 4.8 at 8.9 eV.", "The mean index rises by 0.6109 from 656 to 486 nm, for an Abbe number of 3.2, which doesn't count, since the crystal absorbs at or near those wavelengths.", "Sunlight (AM1.5G) offers 9.1 mA/cm² above the band gap of 2.29 eV, of which a film 500 nm thick on a mirror, with no reflection at its front, absorbs 5.6 by direct transitions. With only the radiative loss of a perfect absorber with that gap, a film's efficiency would be 10.3%.", "Spin–orbit coupling, which is left out, narrows the least direct gap by 0.21 eV, and may move the onsets by as much.", "The remaining notes are on the crystal's structure and ground state.", "The crystal's relaxation moved far from the starting structure.", "The crystal's relaxation began in space group Cm with 4 atoms in the primitive cell, and ended within 0.03 Å of the higher symmetry of space group Imm2."]}, "run_times": {"this_property": ["HSE06 single point with band energies (4 atoms, 72 k-points, bands at 3 k-points): 18 s on 16 vCPUs (Intel Xeon).", "r²SCAN+rVV10 single point with independent-particle optics (4 atoms, 120 k-points, 60-point k-mesh for the optics, 55 bands, k·p interpolation between the k-points): 38 s on 4 vCPUs (Intel Xeon).", "r²SCAN+rVV10 single point with independent-particle optics (4 atoms, 120 k-points, 1 k-point for the optics, 10 empty bands): 31 s on 4 vCPUs (Intel Xeon).", "Together these used 9.4 vCPU-minutes."]}}